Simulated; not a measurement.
{"formula": "Li4GeO4", "space_group": "Cmcm", "property": "point defect", "of": {"defect": "Fe on Li's site", "site": ["Li", "8g", 0.1474, 0.2721, 0.25]}, "method": {"name": "DD-RSH-CAM supercell at one k-point, with the atoms held where r²SCAN left them after a search in PBEsol, and corrected for its size", "program": "VASP 6.6.1, with our DFT code for the band gap and the permittivities, and pydefect 0.10.1 for the correction", "known_error": "Only four levels of V to Ni in semiconductors were checked, which were 0.5 eV from measured ones on average and up to 1.2."}, "notes": ["Only the nearest neighbours are listed, so longer bonds may be left out.", "The remaining notes are on the crystal's structure and ground state.", "The gap in r²SCAN is typically 20 to 30% too narrow, by our tests."], "caution": "Some of these results are doubtful; see the notes after them.", "values": {"host_band_gap_eV": 8.66, "stable_charges": [2, 1, 0, -2], "transition_levels": [{"charges": "+2/+1", "above_valence_band_eV": 3.33, "below_conduction_band_eV": 5.33}, {"charges": "+1/0", "above_valence_band_eV": 7.35, "below_conduction_band_eV": 1.31}, {"charges": "0/-2", "above_valence_band_eV": 7.97, "below_conduction_band_eV": 0.68}]}, "structure": {"cell": {"a": 7.754, "b": 7.307, "c": 6.038}, "sites": [["Li", "8e", 0.1612, 0, 0], ["Li", "8g", 0.1474, 0.2721, 0.25], ["Ge", "4c", 0, 0.6601, 0.25], ["O", "8f", 0, 0.2042, 0.5067], ["O", "8g", 0.1951, 0.5366, 0.25]], "relaxed_in": "r²SCAN", "starting_structure": "a measured one from the Crystallography Open Database"}, "ground_state": {"method": "r²SCAN", "program": "our DFT code", "energy_above_hull_meV_per_atom": 0, "magnetic_order": "none"}, "notes_on_the_results": {"notes": ["Charges from +3 to −3 were calculated, in a supercell of 72 atoms whose images lie 9.5 Å apart. There, at one mean-value k-point, away from Γ, VASP relaxed 44 defect structures with PBEsol, and then, with r²SCAN, the best at each charge that the defect held. A relaxation stops, often at its first step in the second functional, once it is predicted to gain under 4 meV more in the first or 8 meV in the second, and that gain is counted. One that runs out of steps may have up to 50 meV left. The size correction (after Kumagai and Oba) uses a static permittivity of 6.5 to 7.4 by axis. Of two sites it is on the one that is lowest at a charge of +1, by 0.39 eV in PBEsol. Its other charges were started only there, and on another site its levels may differ.", "VASP then ran DD-RSH-CAM on seven of the defect's structures and on the perfect cell, with the atoms held. Those are the states that were stable in r²SCAN or might become so, with any other spin that lay lowest in PBEsol but that neither of the two could hold, and the hybrid hasn't tested any other charge. The valence-band top is the perfect cell's highest level, moved by r²SCAN's step from its k-point to the true top, and the gap of 8.7 eV is DD-RSH-CAM's by our DFT code. DD-RSH-CAM's share of exact exchange falls from 100% at short range to 36% at long range, which is the inverse of the crystal's electronic permittivity, and is half way between at 0.3 Å.", "As the Fermi level rises through the gap, the defect's charge goes from +2 to +1, then 0, then −2. (+2/+1) lies 3.33 eV above the valence-band top and 5.33 eV below the conduction-band bottom. (+1/0) lies 7.35 eV above the valence-band top and 1.31 eV below the conduction-band bottom. (0/−2) lies 7.97 eV above the valence-band top and 0.68 eV below the conduction-band bottom. It takes more than one electron at once (negative U), and there the charge −1 lies 0.49 eV higher.", "Counting from the valence-band top, the study from r²SCAN's energies, in HSE06's gap of 6.2 eV, has (+2/+1) at 1.91 eV; (+1/0) at 4.48 eV; (0/−1) at 5.62 eV; (−1/−2) at 5.94 eV. That puts (+2/+1) 4.28 eV, (+1/0) 1.71 eV, (0/−1) 0.57 eV and (−1/−2) 0.25 eV below HSE06's conduction-band bottom.", "At a charge of +1, with four unpaired electrons and 96% of the atoms' spin on one Fe, it has 4 O at 1.93 to 2.04 Å and 1 Li at 2.45 Å, where Li had 4 O at 1.97 to 2.11 Å and 1 Li at 2.29 Å. At a charge of 0, with three unpaired electrons and 87% of the atoms' spin on one Fe, it has 3 O at 1.82 to 2.08 Å and 1 Li at 2.39 Å, where Li had 4 O at 1.97 to 2.11 Å and 1 Li at 2.29 Å (of which 1 O is now 2.72 Å away), and lies 0.6 Å off the site. At a charge of +2, with five unpaired electrons and 90% of the atoms' spin on one Fe, it has 4 O at 1.88 to 1.94 Å, where Li had 4 O at 1.97 to 2.11 Å and 1 Li at 2.29 Å (of which 1 Li is now 2.51 Å away). At a charge of −2, with three unpaired electrons and 83% of the atoms' spin on one Fe, it has 2 O at 1.78 to 1.84 Å and 1 Li at 2.44 Å, where Li had 4 O at 1.97 to 2.11 Å and 1 Li at 2.29 Å (of which 2 O are now 2.99 to 3.12 Å away), and lies 0.8 Å off the site, and one O atom has moved 1.2 Å off its site.", "At a charge of −2, DD-RSH-CAM leaves a force of 1.9 eV/Å, net of any in the perfect cell, on an atom, so that state might gain up to some tenths of an eV by relaxing.", "At a charge of −3 at least one starting structure didn't settle, or rearranged the whole cell, and is left out. Where Fe has a partly filled d or f shell, its levels are less sure, since its structures and spins come from semilocal functionals, and a hybrid too can misplace such a shell.", "In r²SCAN another spin lay about as low at a charge of −1. The hybrid may not have been run with that spin, so such a charge may be more stable than it seems here.", "In the study in r²SCAN, the last electron at a charge of −2 is bound hardly more deeply, if at all, than one that traps itself in the perfect crystal, which gains 0.39 eV with its self-interaction avoided. So it may belong or pass to the host, and that charge may not be stable. In our tests on nine oxides of Zn, Cd or main-group metals, DD-RSH-CAM's gap was always wider than the measured one, by 0.7 eV on average. So this gap may be too wide, and levels may lie nearer one edge or both than is given.", "The remaining notes are on the crystal's structure and ground state.", "Learned potentials relaxed some other structures of this formula and put them higher, and DFT didn't calculate them, so one may still be lower."]}, "run_times": {"this_property": ["Our DFT code, r²SCAN DFPT permittivity and Born charges with their ground state (18 atoms, 60 k-points, further k-points of its own for the field's response): 8 s on 16 vCPUs (AMD EPYC).", "Our DFT code, RPA@r²SCAN dielectric matrix at one q-point with its ground state (18 atoms, 4 k-points, 714 empty bands, 150 eV screening cutoff): 14 s on 16 vCPUs (AMD EPYC).", "Our DFT code, DD-RSH-CAM single point (18 atoms, 32 k-points): 26 s on 16 vCPUs (AMD EPYC).", "Our DFT code, r²SCAN single point (18 atoms, 60 k-points): 8 s on 4 vCPUs (Intel Xeon 6975P-C).", "Our DFT code, HSE06 single point (18 atoms, 32 k-points): 9 s on 16 vCPUs (AMD EPYC 9R45).", "Our DFT code, r²SCAN single point with band energies (18 atoms, 108 k-points, bands at 4 k-points): 9 s on 4 vCPUs (Intel Xeon 6975P-C).", "Our DFT code, r²SCAN DFPT Γ-point phonons, permittivity and Born charges with their ground state (18 atoms, 60 k-points, further k-points of its own for the field's response): 24 s on 16 vCPUs (AMD EPYC).", "pydefect, finite-size charge corrections, 51 runs: 1 to 4 s each on 4 vCPUs, summing to 2.0 min.", "Its runs, timed or not, include those on the perfect crystal, and the semilocal search for the defect's structures."]}}